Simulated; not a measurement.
{"material": "amorphous SiO₂/largely crystalline HfO₂ with an oxide layer of 75% Nb and 25% B", "family": "dipole layers between amorphous silica and largely crystalline hafnia", "design": {"dopant": "Nb", "codopant": "B", "share": 25}, "added_cations_1e14_per_cm2": {"B": 1.81, "Nb": 5.44}, "method": "Learned potentials made this structure. NEP89 quenched the two films, and PET-MAD relaxed them, and then, with every mass set to 25 u, melted the middle of the stack at 5000 K, held it at 3200 K for 4.5 ps, cooled it to 1400 K in 9 ps and then to 100 K, and relaxed it. r²SCAN at 500 eV (PAW, Γ point, dipole correction) then relaxed it for up to 12 steps, towards 0.12 eV/Å. Atoms tagged 0 stayed where the potentials put them, and those tagged 2 moved as one body. The undoped stacks' and crystalline oxides' values were calculated beforehand in the DFT code, with the same PAW files. A threshold shift is the vacuum step of a blank, which is the same stack with a layer of HfO₂, less this stack's.", "check_against_measurements": "This method missed its check: for six elements, differences between mean shifts were 0.32 V off, where 0.25 was allowed and predicting no change gives 0.44. That supports a large change's direction, and not its size. The other quantities are unchecked. No measured shift was compared for B. No measured shift was compared for Nb.", "limits": "There is no silicon channel, gate metal or fixed charge, and the layer was put at the interface by hand. The potentials have no explicit long-range electrostatics. PET-MAD's energies favour large dipoles more than r²SCAN's do, so it probably exaggerates differences between layers. The slab's free faces can set its gap. The melt's height is fixed by an assumed volume for each oxide, which the added thickness mostly repeats.", "note": "This is one small glass. Its step scatters from glass to glass by 0.6 to 1.2 V, depending on the layer, so only the mean of many is a prediction. A state's shares are as the DFT code divides it among the atoms, and another division would give other shares.", "zero_of_the_shifts": "The blank only adds HfO₂ to HfO₂, which should shift nothing, yet its vacuum step lies 0.26 ± 0.05 V from that of the stack with no layer, for an unknown cause. So the zero of these shifts is unsure by about that much, and those from the blank were mostly more negative than the measured ones. This layer's mean shift is negative from the blank and positive from the stack with no layer, so the calculation doesn't show which way it moves a threshold.", "threshold_shift_of_all_cells_V": {"mean": -0.247, "standard_error": 0.063, "cells": 122, "mean_from_the_stack_with_no_layer": 0.011}, "r2SCAN": {"vacuum_step_hafnia_less_silica_eV": -0.876, "slab_gap_eV": 2.967, "highest_filled_state_shares": {"Si": 0.0, "O": 0.94, "Hf": 0.05, "B": 0.0, "Nb": 0.0}, "lowest_empty_state_shares": {"Si": 0.0, "O": 0.3, "Hf": 0.05, "B": 0.0, "Nb": 0.64}, "threshold_shift_V": -1.041, "largest_force_left_eV_per_angstrom": 0.056, "dopants": {"B": {"effective_coordination_number": 2.98, "oxygen_bond_angstrom": 1.371, "share_of_its_oxygens_on_Si": 0.17, "share_of_its_oxygens_on_Hf": 0.67}, "Nb": {"effective_coordination_number": 4.72, "oxygen_bond_angstrom": 1.917, "share_of_its_oxygens_on_Si": 0.3, "share_of_its_oxygens_on_Hf": 0.56}}, "Si_O_Si_bridges": 43, "oxygens_on_one_Si": 10, "O_O_bonds": 0}, "structure_from_the_learned_potentials": {"cell_angstrom": [10.5, 10.5, 29.0], "elements": "Si Si O O Si O Si O O O O O Si O O O Si O O O O Si O O Si O O O O O Si O O O O O O Si O O Si O O O Si O O O O O O Si O Si O O O Si O Si Si O Si Si Si Si Si O Si O Si O O O O Hf O Hf O O Hf O O Hf Hf Hf O Hf Hf O Hf O O O O O O O O Hf Hf O O O Hf Hf O Hf O O O O O Hf O O Hf Hf O O O Hf O O O O O Hf O O O Hf Hf O O O O Hf Hf Hf O O O O B O Nb Nb O O O B Nb O O O O Nb O O O O O O O O Nb O O Nb", "tags": "11101100101010010100111100111001100011101110011100100000011110100000011022212222111112112111122221212221221222112112221111211121112221221121212111111111111111111111111111", "positions_angstrom": [[0.521, 10.079, 11.121], [0.568, 5.97, 10.103], [9.83, 7.138, 9.858], [8.092, 8.083, 7.58], [0.346, 3.22, 8.788], [7.738, 9.327, 10.546], [3.524, 4.917, 7.605], [3.116, 3.634, 6.661], [1.632, 9.662, 10.019], [4.098, 6.416, 5.114], [4.204, 3.273, 11.236], [0.769, 2.7, 5.684], [3.359, 7.719, 14.085], [2.774, 8.664, 6.083], [2.64, 6.227, 7.246], [7.72, 1.406, 9.466], [5.498, 5.743, 5.746], [0.658, 4.835, 8.94], [1.29, 6.825, 5.158], [4.812, 10.078, 5.678], [8.16, 0.799, 12.112], [4.49, 4.642, 10.418], [8.0, 8.13, 13.311], [3.592, 0.66, 10.572], [6.309, 0.128, 5.872], [5.06, 5.32, 7.252], [5.694, 1.263, 11.904], [4.187, 5.994, 11.251], [3.474, 4.585, 9.163], [6.863, 2.955, 7.315], [2.055, 2.389, 6.641], [5.282, 2.01, 9.244], [3.897, 8.493, 10.263], [10.346, 6.828, 7.499], [1.585, 2.335, 8.199], [8.13, 5.674, 8.593], [9.071, 8.597, 18.109], [8.321, 0.393, 10.55], [6.405, 10.085, 13.837], [6.619, 6.899, 5.69], [9.869, 3.725, 11.455], [0.025, 2.784, 10.29], [7.055, 2.163, 14.08], [3.594, 10.123, 8.113], [2.75, 7.057, 5.853], [2.816, 6.491, 14.996], [6.026, 4.685, 9.922], [9.87, 0.223, 10.179], [6.418, 1.572, 5.112], [9.166, 7.465, 5.258], [8.374, 4.05, 10.859], [3.431, 10.082, 6.506], [10.021, 4.987, 5.747], [7.791, 7.989, 5.972], [2.642, 0.963, 6.142], [6.151, 4.342, 5.138], [6.517, 0.387, 7.457], [3.206, 7.276, 11.103], [10.311, 8.76, 11.818], [3.202, 9.868, 9.686], [4.71, 1.798, 10.762], [9.66, 3.036, 7.668], [7.532, 5.196, 10.078], [9.029, 7.041, 8.419], [10.364, 6.546, 5.888], [6.956, 3.012, 5.682], [6.589, 1.735, 8.342], [8.534, 3.008, 5.285], [9.867, 3.431, 6.093], [1.902, 6.802, 10.273], [6.811, 0.981, 13.054], [7.341, 9.453, 5.419], [5.934, 7.444, 23.881], [8.327, 9.193, 21.874], [3.127, 0.443, 23.829], [5.231, 0.398, 17.632], [5.605, 2.194, 22.07], [9.744, 0.44, 22.36], [5.934, 0.444, 23.882], [3.077, 9.195, 21.872], [7.91, 2.212, 15.9], [3.562, 0.684, 16.036], [8.946, 5.58, 17.994], [2.776, 2.191, 19.771], [7.909, 5.75, 19.791], [7.078, 9.193, 23.459], [1.568, 0.544, 20.215], [7.855, 2.286, 19.716], [4.492, 7.444, 22.355], [1.483, 0.205, 15.025], [7.956, 9.245, 19.758], [8.928, 2.543, 17.962], [7.284, 0.503, 20.268], [5.605, 5.693, 22.069], [3.076, 2.195, 21.872], [0.685, 0.44, 23.885], [3.076, 5.697, 21.873], [9.73, 0.18, 20.041], [8.375, 3.944, 23.833], [5.289, 3.825, 18.267], [1.83, 5.691, 23.46], [5.934, 3.945, 23.883], [0.355, 9.192, 22.072], [9.621, 1.456, 15.091], [7.079, 5.693, 23.46], [1.83, 2.191, 23.46], [3.865, 9.218, 18.121], [7.079, 2.192, 23.46], [0.684, 3.942, 23.888], [3.125, 3.943, 23.828], [9.486, 7.27, 20.204], [4.177, 7.506, 20.207], [8.326, 2.195, 21.875], [2.851, 9.299, 19.799], [0.974, 0.554, 12.311], [3.126, 7.444, 23.831], [9.742, 7.441, 22.36], [4.493, 3.944, 22.355], [4.088, 0.477, 20.21], [9.379, 3.956, 20.184], [6.79, 4.071, 19.807], [2.568, 5.74, 19.865], [0.354, 5.691, 22.073], [6.541, 3.777, 16.55], [0.945, 5.706, 18.574], [0.926, 9.532, 18.683], [0.354, 2.192, 22.075], [2.526, 2.566, 16.468], [4.092, 4.032, 20.0], [1.349, 2.209, 18.084], [0.686, 7.441, 23.884], [1.831, 9.19, 23.459], [9.742, 3.941, 22.361], [6.711, 0.726, 16.405], [8.375, 7.444, 23.834], [8.376, 0.442, 23.832], [3.895, 2.103, 18.05], [5.304, 7.682, 18.467], [4.494, 0.445, 22.357], [0.06, 3.796, 18.481], [5.604, 9.194, 22.069], [6.327, 9.433, 18.555], [8.326, 5.696, 21.875], [3.226, 9.117, 14.847], [0.483, 10.482, 19.594], [4.979, 7.507, 13.82], [7.732, 5.318, 16.474], [0.118, 7.671, 18.52], [8.795, 4.204, 15.554], [1.077, 4.278, 16.548], [1.572, 3.857, 19.993], [2.749, 10.325, 15.303], [0.54, 1.591, 13.921], [1.887, 2.697, 14.519], [6.225, 5.845, 17.999], [10.085, 2.978, 12.83], [0.105, 5.211, 11.46], [2.166, 5.823, 16.672], [0.956, 7.358, 16.805], [3.624, 4.219, 16.766], [1.619, 7.585, 19.965], [7.562, 6.505, 11.05], [7.409, 6.787, 15.382], [3.432, 6.338, 18.064], [6.192, 2.043, 18.552], [6.855, 7.45, 19.928], [6.387, 8.353, 14.691], [2.739, 7.73, 12.588], [5.658, 8.485, 16.332], [8.564, 8.019, 11.633]]}, "structure_after_r2SCAN": {"cell_angstrom": [10.5, 10.5, 29.0], "elements": "Si Si O O Si O Si O O O O O Si O O O Si O O O O Si O O Si O O O O O Si O O O O O O Si O O Si O O O Si O O O O O O Si O Si O O O Si O Si Si O Si Si Si Si Si O Si O Si O O O O Hf O Hf O O Hf O O Hf Hf Hf O Hf Hf O Hf O O O O O O O O Hf Hf O O O Hf Hf O Hf O O O O O Hf O O Hf Hf O O O Hf O O O O O Hf O O O Hf Hf O O O O Hf Hf Hf O O O O B O Nb Nb O O O B Nb O O O O Nb O O O O O O O O Nb O O Nb", "tags": "11101100101010010100111100111001100011101110011100100000011110100000011022212222111112112111122221212221221222112112221111211121112221221121212111111111111111111111111111", "positions_angstrom": [[0.552, 10.147, 11.082], [0.576, 5.988, 10.081], [9.844, 7.158, 9.836], [8.092, 8.083, 7.58], [0.346, 3.231, 8.786], [7.785, 9.41, 10.463], [3.524, 4.917, 7.605], [3.116, 3.634, 6.661], [1.69, 9.698, 10.026], [4.098, 6.416, 5.114], [4.163, 3.285, 11.22], [0.769, 2.7, 5.684], [3.458, 8.116, 13.922], [2.774, 8.664, 6.083], [2.64, 6.227, 7.246], [7.748, 1.466, 9.432], [5.498, 5.743, 5.746], [0.669, 4.846, 8.922], [1.29, 6.825, 5.158], [4.812, 10.078, 5.678], [8.265, 0.898, 12.044], [4.458, 4.673, 10.439], [8.009, 8.381, 13.192], [3.688, 0.625, 10.594], [6.309, 0.128, 5.872], [5.06, 5.32, 7.252], [5.803, 1.387, 11.824], [4.123, 6.01, 11.289], [3.463, 4.611, 9.165], [6.863, 2.955, 7.315], [2.055, 2.389, 6.641], [5.273, 2.043, 9.21], [3.95, 8.463, 10.151], [10.346, 6.828, 7.499], [1.585, 2.335, 8.199], [8.13, 5.674, 8.593], [9.125, 9.108, 17.879], [8.393, 0.458, 10.49], [6.522, 10.367, 13.842], [6.619, 6.899, 5.69], [9.84, 3.774, 11.442], [-0.002, 2.822, 10.286], [7.16, 2.449, 13.907], [3.594, 10.123, 8.113], [2.75, 7.057, 5.853], [2.876, 6.954, 14.884], [5.995, 4.744, 9.952], [9.931, 0.271, 10.082], [6.418, 1.572, 5.112], [9.166, 7.465, 5.258], [8.344, 4.094, 10.857], [3.431, 10.082, 6.506], [10.021, 4.987, 5.747], [7.791, 7.989, 5.972], [2.642, 0.963, 6.142], [6.151, 4.342, 5.138], [6.517, 0.387, 7.457], [3.208, 7.33, 11.057], [10.338, 8.824, 11.75], [3.253, 9.87, 9.682], [4.731, 1.837, 10.738], [9.66, 3.036, 7.668], [7.508, 5.243, 10.085], [9.029, 7.041, 8.419], [10.364, 6.546, 5.888], [6.956, 3.012, 5.682], [6.589, 1.735, 8.342], [8.534, 3.008, 5.285], [9.867, 3.431, 6.093], [1.896, 6.836, 10.252], [6.929, 1.19, 12.972], [7.341, 9.453, 5.419], [5.987, 7.954, 23.676], [8.38, 9.703, 21.669], [3.18, 0.953, 23.624], [5.185, 0.9, 17.622], [5.658, 2.704, 21.866], [9.797, 0.95, 22.155], [5.987, 0.954, 23.677], [3.13, 9.705, 21.667], [7.928, 2.532, 15.761], [3.526, 1.1, 15.93], [9.009, 5.956, 17.788], [2.787, 2.707, 19.586], [7.975, 6.226, 19.589], [7.131, 9.703, 23.254], [1.62, 1.047, 20.048], [7.875, 2.779, 19.558], [4.545, 7.954, 22.15], [1.508, 0.344, 14.934], [8.005, 9.722, 19.55], [8.934, 3.005, 17.806], [7.333, 0.974, 20.07], [5.658, 6.203, 21.864], [3.129, 2.705, 21.668], [0.738, 0.95, 23.68], [3.129, 6.207, 21.668], [9.787, 0.678, 19.85], [8.428, 4.455, 23.629], [5.326, 4.332, 18.113], [1.883, 6.201, 23.255], [5.987, 4.455, 23.678], [0.408, 9.702, 21.867], [9.583, 1.549, 15.082], [7.132, 6.203, 23.255], [1.883, 2.702, 23.255], [3.902, 9.658, 17.92], [7.132, 2.703, 23.255], [0.737, 4.452, 23.683], [3.178, 4.454, 23.623], [9.534, 7.779, 19.975], [4.202, 8.004, 20.021], [8.379, 2.705, 21.67], [2.895, 9.771, 19.6], [0.948, 0.657, 12.258], [3.179, 7.954, 23.626], [9.795, 7.951, 22.155], [4.546, 4.455, 22.151], [4.16, 0.97, 19.931], [9.421, 4.459, 19.996], [6.824, 4.578, 19.672], [2.591, 6.233, 19.687], [0.407, 6.202, 21.868], [6.55, 4.139, 16.389], [0.991, 6.196, 18.357], [0.987, 10.061, 18.481], [0.407, 2.702, 21.87], [2.535, 3.03, 16.297], [4.111, 4.54, 19.829], [1.358, 2.683, 17.912], [0.739, 7.952, 23.68], [1.884, 9.7, 23.254], [9.795, 4.451, 22.156], [6.621, 1.188, 16.339], [8.428, 7.954, 23.629], [8.429, 0.952, 23.627], [3.9, 2.647, 17.87], [5.373, 8.12, 18.282], [4.547, 0.955, 22.152], [0.074, 4.285, 18.287], [5.658, 9.704, 21.864], [6.362, 9.884, 18.363], [8.379, 6.206, 21.67], [3.458, 9.567, 14.61], [0.541, 10.998, 19.403], [5.048, 7.808, 13.612], [7.79, 5.616, 16.295], [0.185, 8.208, 18.287], [8.84, 4.477, 15.38], [1.101, 4.743, 16.341], [1.59, 4.36, 19.803], [2.827, 10.663, 15.18], [0.494, 1.669, 13.894], [1.787, 2.876, 14.419], [6.317, 6.269, 17.821], [10.018, 3.047, 12.823], [0.1, 5.244, 11.435], [2.212, 6.265, 16.524], [1.02, 7.863, 16.61], [3.635, 4.7, 16.531], [1.65, 8.087, 19.749], [7.566, 6.576, 11.02], [7.489, 7.048, 15.178], [3.501, 6.768, 17.905], [6.172, 2.558, 18.482], [6.91, 7.919, 19.735], [6.438, 8.601, 14.57], [2.757, 7.992, 12.465], [5.696, 8.638, 16.203], [8.59, 8.101, 11.554]]}, "run_times": ["melt and quench of 2 cells with the learned potential PET-MAD, 64 runs (170 atoms): 2,084 to 5,626 s each on 4 vCPUs (AMD EPYC, Intel Xeon).", "r²SCAN relaxation, 126 runs (170 atoms): 123 to 1,141 s each on 16 vCPUs (AMD EPYC, Intel Xeon).", "HSE06 single point, 4 runs (170 atoms): 560 to 1,243 s each on 16 vCPUs (Intel Xeon)."]}